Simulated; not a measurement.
{"formula": "Rb3FeSe4", "space_group": "C2", "property": "refractive index and optical absorption", "method": {"name": "r²SCAN+rVV10 by independent particles, moved to HSE06's gap, without excitons, local fields, phonons or spin–orbit coupling", "program": "dft", "known_error": "We have no test on magnets, and in our tests on 54 other crystals with direct gaps over 1.2 eV, it missed the refractive index measured below the gap by 3% on average."}, "notes": ["In a magnet one shift for all transitions is crude, and those within an ion's own shell, which colour many such crystals, are missing.", "HSE06 can open a false gap in a magnetic chalcogenide, pnictide or intermetallic compound of V, Cr, Fe, Co or Ni that is really a metal, or make a real gap far too wide: in one of our tests three times the measured one.", "The onsets share the error of HSE06's gap. In our tests on 44 magnetic insulators of 3d metals, HSE06 missed the measured gap, mostly an edge of absorption, by 0.7 eV on average, and was usually too wide.", "The remaining notes are on the crystal's structure and ground state.", "Without a U, the gap in r²SCAN+rVV10 of a compound with moments on an open d shell can be several times too narrow.", "r²SCAN+rVV10 can choose the wrong magnetic order, or give one to a crystal that really has none."], "structure": {"cell": {"a": 14.009, "b": 6.813, "c": 5.639, "beta": 103.04}, "sites": [["Rb", "2a", 0, 0, 0], ["Rb", "4c", 0.2068, 0.3272, 0.7566], ["Fe", "2b", 0, 0.6764, 0.5], ["Se", "4c", 0.0598, 0.4859, 0.1882], ["Se", "4c", 0.1464, 0.8405, 0.6529]], "relaxed_in": "r²SCAN+rVV10", "starting_structure": "a calculated one from the Alexandria database"}, "values": {"refractive_index_at_long_wavelengths": 2.23, "electronic_permittivity": 4.99, "refractive_index_at_589_nm": 2.52, "refractive_index_at_589_nm_by_polarisation": {"along b": 2.3, "at 38° from c": 2.4, "at 51° from a": 2.84}, "birefringence_at_long_wavelengths": 0.375, "birefringence_at_589_nm": 0.539, "abbe_number": null, "onset_of_direct_absorption_at_1_per_μm_eV": 1.78, "onset_above_band_gap_eV": 0.04, "onset_of_direct_absorption_at_10_per_μm_eV": 2.19, "direct_absorption_at_589_nm_per_μm": 6.4, "efficiency_of_an_ideal_solar_cell_0.5_μm_thick_by_direct_absorption_percent": 26.8}, "ground_state": {"method": "r²SCAN+rVV10", "program": "dft", "energy_above_hull_meV_per_atom": 65, "magnetic_order": "antiferromagnetic"}, "notes_on_the_results": {"notes": ["Every transition is moved up by 0.74 eV, which makes the least direct gap 1.74 eV, as in HSE06. That is also its band gap.", "The transition across r²SCAN+rVV10's least direct gap is weak: its Kane energy 2|p|²/m is 0.07 eV, as a mean over polarisations. No transition at that point up to 3.0 eV higher has a mean Kane energy of 1 eV.", "Some polarisation reaches 1 per μm at 1.74 eV, and at 1.85 eV all of them do, a spread of 0.11 eV. The first polarisation lies along b and the last at 5° from c, 90° apart.", "Up to 9 eV, the mean ε₂, smoothed by 0.1 eV, has peaks of 3.7 at 3.6 eV, 2.8 at 4.4 eV, 5.4 at 6.7 eV and 4.3 at 7.9 eV.", "Light of 589 nm lies above the direct gap, so the index there is the real part of a complex one, which we haven't tested and which can change fast with the wavelength. The mean index doesn't rise from 656 nm to 486, where it is 2.71 and 2.65, so it has no Abbe number.", "The mean indices, the absorption, its onsets and the efficiency are from n and k averaged over the three principal polarisations, whose permittivities are the eigenvalues of the complex tensor. The electronic permittivity is the mean of those eigenvalues in the static limit, and so needn't be the mean index squared. At 589 nm the three polarisations have indices of 2.30, 2.52 and 2.73, and coefficients 4πk/λ of 2.3, 8.6 and 8.4 per μm. The principal polarisations aren't all linear here, so their indices differ from those of linear ones, which give the birefringence. The onsets that are given for single polarisations are for linear ones, which needn't be these. Where the polarisations differ much, a real film or powder can be far from their mean, depending on its grains' size and orientation.", "Sunlight (AM1.5G) offers 21.4 mA/cm² above the band gap of 1.74 eV, of which a film 500 nm thick on a mirror, with no reflection at its front, absorbs 20.2. With only the radiative loss of a perfect absorber with that gap, a film's efficiency would be 26.8%.", "The remaining notes are on the crystal's structure and ground state.", "The crystal's relaxation began in space group Imm2 with 8 atoms in the primitive cell, and didn't keep that symmetry."]}, "run_times": {"this_property": ["HSE06 single point with band energies (16 atoms, 18 k-points, bands at 4 k-points, spin-polarised): 1.8 min on 16 vCPUs (Intel Xeon).", "PBEsol+U single point (16 atoms, 9 k-points, spin-polarised): 15 s on 4 vCPUs (Intel Xeon).", "PBEsol+U single point (16 atoms, 9 k-points, spin-polarised): 29 s on 16 vCPUs (Intel Xeon).", "HSE06 single point with band energies (16 atoms, 18 k-points, bands at 4 k-points, spin-polarised): 30 min on 16 vCPUs (Intel Xeon).", "HSE06 single point with band energies (16 atoms, 18 k-points, bands at 4 k-points, spin-polarised): 9.8 min on 32 vCPUs (Intel Xeon).", "PBEsol+U search for the lowest filling of the orbitals (16 atoms, 9 k-points, spin-polarised, light settings): 17 s on 4 vCPUs (Intel Xeon).", "r²SCAN+rVV10 single point with independent-particle optics (16 atoms, 96 k-points, 101 empty bands, k·p interpolation between the k-points, spin-polarised): 31 min on 16 vCPUs (Intel Xeon).", "r²SCAN+rVV10 single point with independent-particle optics (16 atoms, 96 k-points, 1 k-point for the optics, 37 empty bands, spin-polarised): 6.7 min on 4 vCPUs (Intel Xeon).", "Together these used 23 vCPU-hours."]}}